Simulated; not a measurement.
{"formula": "Ti2MnIr2ZnAl2", "space_group": "P-4m2", "property": "electric field gradients and quadrupole couplings", "method": {"name": "r²SCAN", "program": "dft", "known_error": "These runs use's own PAW data, which differ from the ground state's."}, "notes": ["The gradients are for atoms at rest. Vzz is the tensor's principal value of largest size. A coupling is the size of eQVzz/h, for the isotope's tabulated quadrupole moment Q (Stone, IAEA, INDC(NDS)-0833, 2021). A site's number counts its element's sites in the structure's order.", "Spin–orbit coupling is left out, which can move the gradients at and beside Ir. In our tests it moved some heavy elements' by next to nothing, and Bi's in Bi₂Se₃ by over half."], "caution": "Some of these results are doubtful; see the notes after them.", "structure": {"cell": {"a": 4.254, "c": 6.11}, "sites": [["Ti", "2g", 0, 0.5, 0.2379], ["Mn", "1a", 0, 0, 0], ["Ir", "1b", 0.5, 0.5, 0], ["Ir", "1d", 0, 0, 0.5], ["Zn", "1c", 0.5, 0.5, 0.5], ["Al", "2g", 0, 0.5, 0.7575]], "relaxed_in": "r²SCAN", "starting_structure": "a calculated one from the Open Quantum Materials Database"}, "values": {"sites": {"Ti": {"Vzz_1e21_V_per_m2": -1.6, "asymmetry": 0.85, "isotope": "49Ti", "quadrupole_coupling_size_MHz": 9.54, "highest_NQR_line_MHz": 1.89}, "Mn": {"Vzz_1e21_V_per_m2": -0.96, "asymmetry": 0.0, "isotope": "55Mn", "quadrupole_coupling_size_MHz": 7.65, "highest_NQR_line_MHz": 2.3}, "Ir1": {"Vzz_1e21_V_per_m2": 8.53, "asymmetry": 0.0, "Vzz_axis": "along c", "isotope": "191Ir", "quadrupole_coupling_size_MHz": 168, "highest_NQR_line_MHz": 84.2}, "Ir2": {"Vzz_1e21_V_per_m2": -12.9, "asymmetry": 0.0, "Vzz_axis": "along c", "isotope": "191Ir", "quadrupole_coupling_size_MHz": 255, "highest_NQR_line_MHz": 128}, "Zn": {"Vzz_1e21_V_per_m2": 0.48, "asymmetry": 0.0, "isotope": "67Zn", "quadrupole_coupling_size_MHz": 1.4, "highest_NQR_line_MHz": 0.421}, "Al": {"Vzz_1e21_V_per_m2": -0.88, "asymmetry": 0.54, "isotope": "27Al", "quadrupole_coupling_size_MHz": 3.11, "highest_NQR_line_MHz": 0.887}}}, "ground_state": {"method": "r²SCAN", "program": "dft", "energy_above_hull_meV_per_atom": 5, "magnetic_order": "none"}, "notes_on_the_results": {"notes": ["By Löwdin's projections in the DFT code, Ir1's d orbitals hold 8.05 electrons, and dxy + dx²−y² − (dxz + dyz)/2 − dz² is −0.09, with z along the axis of Vzz; Ir2's d orbitals hold 8.15 electrons, and dxy + dx²−y² − (dxz + dyz)/2 − dz² is +0.07, with z along the axis of Vzz. These counts move charge from anions to cations, so they compare only between sites with like neighbours, and to about 0.03 electron. A positive imbalance makes Vzz more positive, but uneven p orbitals, which aren't counted, often outweigh it.", "The gradient at Ir1 and Ir2 is less sure than the known error says.", "At Ti, Mn, Zn and Al, a coarser mesh of k-points may change the gradient by up to a quarter, or by 0.04 × 10²¹ V/m² where it is small.", "Where the asymmetry is near 1, Vzz's sign and axis say little."]}, "run_times": {"this_property": ["r²SCAN single point with electric field gradients (8 atoms, 3,528 k-points): 2.2 min on 4 vCPUs (Intel Xeon).", "r²SCAN single point with electric field gradients on a coarser k-mesh as a check (8 atoms, 1,694 k-points): 68 s on 4 vCPUs (Intel Xeon).", "r²SCAN single point (8 atoms, 768 k-points): 29 s on 4 vCPUs (AMD EPYC).", "Together these used 15 vCPU-minutes."]}}